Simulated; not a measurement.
{"formula": "Li4Ca(BO3)2", "space_group": "Pnnm", "property": "point defect", "of": {"defect": "N on O's site", "site": ["O", "4g", 0.2526, 0.8584, 0]}, "method": {"name": "DD-RSH-CAM supercell at one k-point, with the atoms held where r²SCAN left them after a search in PBEsol, and corrected for its size", "program": "VASP 6.6.1, with our DFT code for the band gap and the permittivities, and pydefect 0.10.1 for the correction", "known_error": "Four deep acceptors' levels were 0.4 to 1.2 eV deeper than measured."}, "notes": ["VASP then ran DD-RSH-CAM on four of the defect's structures and on the perfect cell, with the atoms held. Those are the states that were stable in r²SCAN or might become so, and the hybrid hasn't tested any other charge. The valence-band top is the perfect cell's highest level, moved by r²SCAN's step from its k-point to the true top, and the gap of 9.3 eV is DD-RSH-CAM's by our DFT code. DD-RSH-CAM's share of exact exchange falls from 100% at short range to 38% at long range, which is the inverse of the crystal's electronic permittivity, and is half way between at 0.3 Å.", "Only the nearest neighbours are listed, so longer bonds may be left out.", "The remaining notes are on the crystal's structure and ground state.", "The gap in r²SCAN is typically 20 to 30% too narrow, by our tests."], "caution": "Some of these results are doubtful; see the notes after them.", "structure": {"cell": {"a": 8.055, "b": 9.211, "c": 3.464}, "sites": [["Li", "4g", 0.169, 0.4523, 0], ["Li", "4g", 0.4854, 0.8019, 0], ["Ca", "2a", 0, 0, 0], ["B", "4g", 0.2274, 0.7098, 0], ["O", "4g", 0.0711, 0.6499, 0], ["O", "4g", 0.2526, 0.8584, 0], ["O", "4g", 0.3647, 0.6188, 0]], "relaxed_in": "r²SCAN", "starting_structure": "a calculated one from the Materials Project"}, "values": {"host_band_gap_eV": 9.27, "stable_charges": [2, 1, 0, -1], "transition_levels": [{"charges": "+2/+1", "above_valence_band_eV": 0.79, "below_conduction_band_eV": 8.48}, {"charges": "+1/0", "above_valence_band_eV": 2.43, "below_conduction_band_eV": 6.85}, {"charges": "0/-1", "above_valence_band_eV": 5.24, "below_conduction_band_eV": 4.04}]}, "ground_state": {"method": "r²SCAN", "program": "our DFT code", "energy_above_hull_meV_per_atom": 0, "magnetic_order": "none"}, "notes_on_the_results": {"notes": ["Charges from +3 to −1 were calculated, in a supercell of 104 atoms whose images lie 10.6 Å apart. There, at one mean-value k-point, away from Γ, VASP relaxed 16 defect structures with PBEsol, and then, with r²SCAN, the best at each charge that the defect held. A relaxation stops, often at its first step in the second functional, once it is predicted to gain under 4 meV more in the first or 8 meV in the second, and that gain is counted. One that runs out of steps may have up to 50 meV left. The size correction (after Kumagai and Oba) uses a static permittivity of 5.6 to 11.6 by axis. Of three sites it is on the one that is lowest at a charge of −1, by 0.02 and 0.02 eV in PBEsol. Its other charges were started only there, and on another site its levels may differ.", "As the Fermi level rises through the gap, the defect's charge goes from +2 to +1, then 0, then −1. (+2/+1) lies 0.79 eV above the valence-band top and 8.48 eV below the conduction-band bottom. (+1/0) lies 2.43 eV above the valence-band top and 6.85 eV below the conduction-band bottom. (0/−1) lies 5.24 eV above the valence-band top and 4.04 eV below the conduction-band bottom.", "Counting from the valence-band top, the study from r²SCAN's energies, in HSE06's gap of 6.7 eV, has (+1/0) at 0.78 eV; (0/−1) at 3.22 eV. That puts (+1/0) 5.90 eV and (0/−1) 3.46 eV below HSE06's conduction-band bottom.", "At a charge of −1, it has 1 B at 1.40 Å and 3 Li at 1.97 to 2.00 Å, where O had 1 B at 1.38 Å and 3 Li at 1.95 to 2.04 Å. At a charge of 0, with one unpaired electron and 79% of the atoms' spin on one N, it has 1 B at 1.43 Å and 3 Li at 2.08 to 2.11 Å, where O had 1 B at 1.38 Å and 3 Li at 1.95 to 2.04 Å. At a charge of +1, it has 1 B at 1.39 Å and 3 Li at 1.96 to 2.18 Å, where O had 1 B at 1.38 Å and 3 Li at 1.95 to 2.04 Å, and lies 0.3 Å off the site. At a charge of +2, with one unpaired electron and 75% of the atoms' spin on one N, it has 1 B at 1.40 Å, 1 O at 1.67 Å and 3 Li at 1.96 to 2.23 Å, where O had 1 B at 1.38 Å and 3 Li at 1.95 to 2.04 Å, and lies 0.4 Å off the site.", "At a charge of +2, DD-RSH-CAM leaves a force of 4.2 eV/Å, net of any in the perfect cell, on an atom, so that state might gain up to some tenths of an eV by relaxing.", "In the study in r²SCAN, the last hole at a charge of +2 and +1 is bound hardly more deeply, if at all, than one that traps itself in the perfect crystal, which gains 1.09 eV with its self-interaction avoided. So it may belong or pass to the host, and those charges may not be stable. In our tests on nine oxides of Zn, Cd or main-group metals, DD-RSH-CAM's gap was always wider than the measured one, by 0.7 eV on average. So this gap may be too wide, and levels may lie nearer one edge or both than is given."]}, "run_times": {"this_property": ["Our DFT code, r²SCAN DFPT permittivity and Born charges with their ground state (26 atoms, 40 k-points, further k-points of its own for the field's response): 11 s on 16 vCPUs (AMD EPYC).", "Our DFT code, RPA@r²SCAN dielectric matrix at one q-point with its ground state (26 atoms, 3 k-points, 1,072 empty bands, 150 eV screening cutoff): 28 s on 16 vCPUs (Intel Xeon).", "Our DFT code, DD-RSH-CAM single point (26 atoms, 24 k-points): 47 s on 16 vCPUs (Intel Xeon).", "Our DFT code, DD-RSH-CAM's screened stand-in single point with band energies (26 atoms, 24 k-points, bands at 1 k-point): 57 s on 16 vCPUs (Intel Xeon).", "Our DFT code, r²SCAN single point (26 atoms, 40 k-points): 9 s on 4 vCPUs (Intel Xeon).", "Our DFT code, HSE06 single point with band energies (26 atoms, 24 k-points, bands at 1 k-point): 60 s on 16 vCPUs (Intel Xeon).", "Our DFT code, r²SCAN single point with band energies (26 atoms, 108 k-points, bands at 4 k-points): 11 s on 4 vCPUs (Intel Xeon).", "Our DFT code, r²SCAN DFPT Γ-point phonons, permittivity and Born charges with their ground state (26 atoms, 40 k-points, further k-points of its own for the field's response): 39 s on 16 vCPUs (AMD EPYC).", "pydefect, finite-size charge corrections, 19 runs: 2 to 4 s each on 4 vCPUs, summing to 46 s.", "Its runs, timed or not, include those on the perfect crystal, and the semilocal search for the defect's structures."]}}